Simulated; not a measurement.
{"formula": "Ta3WMn8", "space_group": "P1", "property": "relaxed structure and formation energy", "method": {"name": "r²SCAN", "program": "dft", "known_error": "On magnetic metals in our tests, it missed measured formation enthalpies by 0.08 eV per atom and volumes by 2% on average. Its competing phases and elements may have used any of our builds. Put on one zero, their energies agreed within 0.13 meV per atom in nine of ten, but about one magnetic run in fifty ended in another state."}, "notes": ["A learned potential took the relaxation's first steps, and DFT finished it. No distortion of lower symmetry was looked for, except any that an order of spins or orbitals brings, so the crystal may be unstable against one.", "The values with spin–orbit coupling rest on a further run, with no atom moved and the spins started along c. All the others leave it out.", "The hull is built from a list of measured and predicted phases of these elements, in the same method. Most of those were relaxed by a learned potential and then loosely by DFT, which in a few left the potential's cell as it was.", "In our tests the cohesive energies of 22 transition metals missed by 0.4 eV per atom on average, and a compound carries its elements' errors in proportion.", "The states at the Fermi level are averaged over about 0.1 eV.", "A label such as Ta1 counts that element's sites, in the structure's order.", "The formation energy is relative to bcc Ta, bcc W and antiferromagnetic δ-Mn (lower in r²SCAN than its usual form).", "r²SCAN can give a metal moments that are too large, or that the real one lacks, and can choose the wrong order."], "caution": "Some of these results are doubtful; see the notes after them.", "structure": {"cell": {"a": 4.911, "b": 4.914, "c": 7.967, "alpha": 89.97, "beta": 89.89, "gamma": 60.07}, "sites": [["Ta", "1a", 0, 0, 0], ["Ta", "1a", 0, 0, 0.3748], ["Ta", "1a", 0.3338, 0.3323, 0.5106], ["W", "1a", 0.33, 0.3357, 0.8769], ["Mn", "1a", 0.0485, 0.478, 0.1884], ["Mn", "1a", 0.3412, 0.8149, 0.6905], ["Mn", "1a", 0.5197, 0.9925, 0.1908], ["Mn", "1a", 0.5236, 0.4836, 0.1895], ["Mn", "1a", 0.6669, 0.6666, 0.9404], ["Mn", "1a", 0.6707, 0.663, 0.4399], ["Mn", "1a", 0.8492, 0.8116, 0.691], ["Mn", "1a", 0.8533, 0.2887, 0.691]], "relaxed_in": "r²SCAN", "before_relaxation": {"source": "a guess, made by putting other elements into another crystal's structure, and relaxing or resizing it with learned potentials", "space_group": "P3m1", "cell": {"a": 4.863, "c": 7.793}, "sites": [["Ta", "1a", 0, 0, 0], ["Ta", "1a", 0, 0, 0.3784], ["Ta", "1b", "1/3", "2/3", 0.5132], ["W", "1b", "1/3", "2/3", 0.8766], ["Mn", "1c", "2/3", "1/3", 0.4404], ["Mn", "1c", "2/3", "1/3", 0.941], ["Mn", "3d", 0.4982, 0.5018, 0.1889], ["Mn", "3d", 0.8341, 0.1659, 0.6936]]}}, "values": {"formation_energy_eV_per_atom": -0.024, "energy_above_hull_meV_per_atom": 46, "cohesive_energy_eV_per_atom": 4.83, "band_gap_eV": 0.0, "states_at_fermi_level_per_eV_per_atom": 0.86, "unenhanced_sommerfeld_coefficient_mJ_per_K2_per_mol_of_atoms": 2.04, "density_g_per_cm3": 11.62, "volume_Å3_per_atom": 13.88, "magnetic_order": "ferrimagnetic", "kind_of_order_is_decided_in_this_method": true, "net_moment_μB_per_formula_unit": 1.56, "formation_energy_with_spin_orbit_eV_per_atom": -0.027, "band_gap_with_spin_orbit_eV": 0.0, "states_at_fermi_level_with_spin_orbit_per_eV_per_atom": 0.84, "dimensions_of_bonding": 3, "is_polar": true, "nearest_neighbours_Å": {"Mn–Mn": 2.35, "Ta–Mn": 2.75, "W–Mn": 2.75}, "neighbours": {"Ta1": "12 Mn at 2.75 to 2.97 Å, 1 Ta at 2.99 Å and 3 W (2 at 2.99 and 1 at 3.02 Å)", "Ta2": "12 Mn at 2.79 to 2.95 Å and 4 Ta (1 at 2.99, 2 at 3.03 and 1 at 3.04 Å)", "Ta3": "12 Mn at 2.77 to 2.94 Å, 1 W at 2.92 Å and 3 Ta (2 at 3.03 and 1 at 3.04 Å)", "W": "12 Mn at 2.75 to 2.96 Å and 4 Ta (1 at 2.92, 2 at 2.99 and 1 at 3.02 Å)", "Mn1": "6 Mn (2 at 2.35, 2 at 2.56 and 2 at 2.57 Å), 1 W at 2.75 Å and 5 Ta at 2.84 to 2.90 Å [icosahedron]", "Mn2 and Mn7": "6 Mn at 2.35 to 2.56 Å, 4 Ta at 2.77 to 2.93 Å and 2 W at 2.78 to 2.96 Å [icosahedron]", "Mn3 and Mn4": "6 Mn at 2.35 to 2.57 Å, 5 Ta at 2.79 to 2.97 Å and 1 W at 2.89 to 2.90 Å [icosahedron]", "Mn5": "6 Mn (1 at 2.42, 3 at 2.43 and 2 at 2.56 Å), 3 W (1 at 2.87 and 2 at 2.89 Å) and 3 Ta (1 at 2.87 and 2 at 2.88 Å) [icosahedron]", "Mn6": "6 Mn at 2.43 to 2.57 Å and 6 Ta at 2.87 to 2.91 Å [icosahedron]", "Mn8": "6 Mn at 2.35 to 2.56 Å, 4 Ta at 2.75 to 2.86 Å and 2 W at 2.87 and 2.88 Å [icosahedron]"}, "lowest_mixture_of_other_formulas": [{"formula": "Mn", "share_of_atoms": 0.458}, {"formula": "TaMn", "space_group": "Pm-3m", "share_of_atoms": 0.417, "formation_energy_eV_per_atom": -0.131, "structure_is_by_analogy": true}, {"formula": "TaW2", "space_group": "I4/mmm", "share_of_atoms": 0.125, "formation_energy_eV_per_atom": -0.119, "structure_is_from": "OQMD"}], "energy_above_that_mixture_meV_per_atom": 46}, "notes_on_the_results": {"notes": ["The crystal's relaxation began in space group P3m1 with 12 atoms in the primitive cell, and didn't keep that symmetry.", "Another structure of this formula, one built by analogy with a form of Ta₃Mn₈Os, in space group P3m1, lies 14 meV per atom above the crystal.", "Against the structure on which the magnetic orders were first compared, the lowest one's relaxation strains the crystal by up to 2.0% and shifts atoms by up to 0.13 Å."]}, "run_times": {"relaxation_and_ground_state": ["The learned potential PET-OMat, first guess at the structure, which DFT may not use (12 atoms): 13 s on 4 vCPUs (AMD EPYC).", "r²SCAN single point, 2 runs (12 atoms, spin-polarised): 80 s (288 k-points, light settings) and 4.3 min (75 k-points) on 4 vCPUs (AMD EPYC).", "r²SCAN relaxation, 8 runs (spin-polarised): from 44 s to 94 s (both of those: 12 atoms, 288 k-points, 7 steps) on 16 vCPUs (AMD EPYC), summing to 8.5 min.", "r²SCAN single point, 15 runs (12 atoms, light settings): from 16 s (320 k-points) to 54 s (320 k-points, spin-polarised) on 4 vCPUs (AMD EPYC), summing to 8.4 min.", "r²SCAN single point, 52 runs (spin-polarised): from 16 s to 79 s (both of those: 12 atoms, 700 k-points) on 16 vCPUs, summing to 29 min.", "r²SCAN single point with band energies, 2 runs (12 atoms, 700 k-points, bands at 360 k-points, spin-polarised): 1.9 min each on 16 vCPUs (AMD EPYC).", "r²SCAN single point with density of states (12 atoms, 108 k-points, 864-point k-mesh for the density of states, spin-polarised): 48 s on 16 vCPUs (AMD EPYC).", "r²SCAN+SOC single point with density of states (12 atoms, 108 k-points, 864-point k-mesh for the density of states): 4.0 min on 16 vCPUs (AMD EPYC).", "Together these used 13 vCPU-hours."]}}